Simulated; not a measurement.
{"formula": "LaAgSb2", "space_group": "P4/nmm", "property": "a first look at the mean thermal expansion and, from orthorhombic up, each axis's", "method": {"name": "quasi-harmonic phonons in a learned potential, starting from the crystal as relaxed in r²SCAN+rVV10", "program": "the learned potential PET-MAD", "settings": {"potential": "PET-MAD"}, "run_in": "PET-MAD", "by_quantity": ["bulk modulus: PET-MAD, Reuss's bound at 300 K, on a structure that the potential relaxed and DFT didn't", "Grüneisen parameter: PET-MAD, quasi-harmonic to first order, on a structure that the potential relaxed and DFT didn't, at 300 K", "heat capacity: PET-MAD, quasi-harmonic to first order, at constant pressure, on a structure that the potential relaxed and DFT didn't, at 300 K", "linear thermal expansion: PET-MAD, quasi-harmonic to first order, on a structure that the potential relaxed and DFT didn't, at 300 K; a mean over directions"], "in_general": "The potential, not DFT, relaxes the crystal, whose phonons are calculated with it pulled and pushed. Grüneisen's relation gives the expansion, at the volume of 0 K. A potential's phonons can change erratically with strain. Which axis expands most is often wrong. The potential gives the forces and stresses. Our own scripts relax the crystal and take its compliance and force constants by finite differences, phonopy interpolates those, and the scripts sum over the modes.", "caveats": ["This first-order formula was chosen here over the full quasi-harmonic one because it matched measured expansions better, and this crystal may have been among those compared."]}, "caution": "Some of these results are doubtful; see the notes after them.", "values": {"mean_linear_thermal_expansion_at_300_K_by_a_learned_potential_in_10⁻⁶/K": 17.0, "mean_linear_thermal_expansion_from_300_to_1000_K_by_a_learned_potential_in_10⁻⁶/K": null, "mean_Grüneisen_parameter_at_300_K_by_a_learned_potential": 1.96, "thermal_pressure_coefficient_at_300_K_by_a_learned_potential_in_MPa/K": 2.98, "Reuss_bulk_modulus_at_300_K_by_a_learned_potential_in_GPa": "55.5 (and 59.1 at 0 K without vibrations)", "heat_capacity_at_constant_pressure_at_300_K_by_a_learned_potential_in_J/(K·mol_of_atoms)": 25.2, "thermal_expansion_along_a_at_300_K_by_a_learned_potential_in_10⁻⁶/K": 13.7, "thermal_expansion_along_b_at_300_K_by_a_learned_potential_in_10⁻⁶/K": 13.7, "thermal_expansion_along_c_at_300_K_by_a_learned_potential_in_10⁻⁶/K": 23.8}, "structure": {"origin_choice": 2, "cell": {"a": 4.388, "c": 10.976}, "sites": [["La", "2c", 0.25, 0.25, 0.2612], ["Ag", "2a", 0.75, 0.25, 0], ["Sb", "2b", 0.75, 0.25, 0.5], ["Sb", "2c", 0.25, 0.25, 0.832]], "relaxed_in": "r²SCAN+rVV10", "starting_structure": "a calculated one from the Materials Project"}, "notes_on_the_results": {"notes": ["Thermal expansion, quasi-harmonic to first order, in the learned potential PET-MAD, which learned r²SCAN. The potential itself relaxed the crystal, to 26.69 Å³ per atom, and every value here is for that structure, which DFT didn't relax. The phonons are on a dense mesh, with the crystal pulled and pushed a little. The axes are those of its cell in P4/nmm, with a = 4.42 and c = 10.93 Å. The values along them are very unsure: the length of our pulls alone can part two equivalent directions by 10 × 10⁻⁶/K, as it did when hcp Zr was treated as orthorhombic. It leaves out electrons, spins, defects, melting and other changes of phase, and any anharmonicity beyond the modes' shift with strain.", "At 300 K the mean linear coefficient is 17.0 × 10⁻⁶/K: 13.7 across c and 23.8 along c. The mean coefficient is 14.8 at 100 K, 16.7 at 200 K, 17.2 at 400 K, 17.3 at 500 K and 17.3 at 700 K. By 1000 K its length along an axis has changed by over 1.7%, beyond which this first-order theory isn't trusted. At face value, and if the crystal stays solid, it gives an average of 17.3 from 300 to 1000 K, which isn't counted as a result. The modes and the stiffness are kept as at 0 K, so a real crystal's coefficient usually rises further when hot.", "At 300 K the coefficient is the mean Grüneisen parameter, 1.96, times the heat capacity, 1.52 J/(K cm³), over three times the bulk modulus, 58.3 GPa by Reuss's bound, all at the volume that zero-point motion gives at 0 K. The first two multiply to the thermal pressure coefficient, by which the pressure rises at fixed volume: 2.98 MPa/K.", "The lowest third of the modes, at 61 cm⁻¹ on average and with 48% of their kinetic energy on Sb, have a Grüneisen parameter of 1.80, and add 5.2 × 10⁻⁶/K to the mean coefficient. For the middle third (93 cm⁻¹, 40% on Sb) those are 2.05 and 5.9, and for the highest (127 cm⁻¹, 62% on Sb) 2.05 and 5.9.", "If the cell were held, the thermal pressure would grow by 3.13 across c and 2.86 along c, in MPa/K. The compliances that turn that into strain, at the volume of 0 K, are S₁₁ + S₁₂ = 8.89, S₁₃ = −4.98 and S₃₃ = 19.3 per TPa.", "Zero-point motion changes the static crystal's volume by +0.36%, and warming to 300 K by a further +1.24%. That takes the bulk modulus from the static crystal's 59.1 GPa to 55.5. The heat capacity at 300 K is 24.5 J/(K·mol of atoms) at constant volume, and 25.2 at constant pressure."], "on_the_method": {"caveats": ["The phonons are on a dense mesh, with the crystal pulled and pushed a little. The axes are those of its cell in P4/nmm, with a = 4.42 and c = 10.93 Å. The values along them are very unsure: the length of our pulls alone can part two equivalent directions by 10 × 10⁻⁶/K, as it did when hcp Zr was treated as orthorhombic. It leaves out electrons, spins, defects, melting and other changes of phase, and any anharmonicity beyond the modes' shift with strain."]}}, "run_times": {"this_calculation": ["The learned potential PET-MAD, relaxation (8 atoms): 14 s on 4 vCPUs (Intel Xeon).", "The learned potential PET-MAD, relaxation, and quasi-harmonic phonons in supercells (8-atom unit cell): 2.2 min on 4 vCPUs (Intel Xeon).", "Together these used 9.9 vCPU-minutes."]}}